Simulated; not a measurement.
{"reaction": "GeCl2(NHMe2) → GeCl2 + HNMe2", "what": "Loss of NHMe2 from dichloro(dimethylamine)germanium as a neutral molecule, in the gas", "ligands": {"NHMe2": "dimethylamine"}, "about": "Each species is calculated as one uncharged molecule in vacuum, in its lowest form found, whatever its form in a real solid, liquid or vapour. Molecules are chosen to fill series, and some have never been made.", "series": ["Loss of NHMe2 from MCl2(NHMe2) as a neutral molecule, in the gas", "Loss of L from GeCl2L as a neutral molecule, in the gas"], "method": {"program": "The DFT code, in Gaussian basis sets, with all electrons and scalar relativity (X2C).", "structures": "Shapes, conformers and spins were searched with the learned potential OrbMol-v2. The lowest few of each spin were then relaxed in PBE0-D3(BJ), which also gave the harmonic vibrations. That used x2c-TZVPPall on C and H, and the energies' basis on other atoms.", "energies": "Single points on those structures, each with a search for lower electronic states, in x2c-TZVPPall (quadruple zeta from K on) with added diffuse functions, and with no counterpoise correction. Open shells are unrestricted, and so is a singlet where that lowers it. Each species has the spin that is lowest in ωB97M-V, which is the main method. ωB97M(2) is a double hybrid.", "CCSD(T)": "On restricted Hartree–Fock orbitals, in x2c-TZVPPall, plus MP2's change on going to x2c-QZVPPall with added diffuse functions. Hf to Hg instead have cc-pwCVTZ-PP and cc-pwCVQZ-PP, with core potentials. The valence is correlated, with any shells just under it, and the rest is frozen. It isn't extrapolated to a complete basis.", "thermal_terms": "An ideal gas at 1 bar, of rigid rotors with PBE0-D3(BJ)'s unscaled harmonic vibrations. The entropy of modes under about 100 cm⁻¹ is damped by Grimme's formula. Only one conformer counts, so entropies and free energies of floppy molecules are rough. All the methods share these terms, and the spin–orbit shift.", "charges_and_bond_orders": "Intrinsic charges and spin populations come from the DFT code's own form of intrinsic atomic orbitals, and bond orders are Wiberg–Mayer indices in similar orbitals.", "spin_orbit_coupling": "Only degenerate radicals' first-order lowering is counted, from their PBE0 orbitals, or for a free atom from the DFT code's built-in PBE atom."}, "check_against_measurements": "This reaction counts as unchecked, as the check had too few cases like it. On 25 measured binding enthalpies of neutral ligands (mostly CO on transition metals, and amines and ethers on group 13), ωB97M-V is off by a mean of 13 kJ/mol (12%), and misses the marks that were set beforehand.", "check_of_the_search": "Of 139 random reactions that were searched again, with 2.5 times the effort and other random starts, 0 of 263 species and 2 of 32 saddles came out over 4 kJ/mol lower. The largest fall in a barrier was 41 kJ/mol (13%). The reaction enthalpies moved by a mean of 0.1 kJ/mol (0.04%). That leaves out 1 whose repeat hadn't ended.", "products_less_reactants": {"enthalpy_at_298_K_kJ_per_mol": {"ωB97M-V": 111.2, "PBE0-D3(BJ)": 113.7, "r²SCAN-D4": 115.2, "ωB97M(2)": 114.7, "CCSD(T)": 113.7}, "agreement": "The 5 values agree on its sign. They span 4 kJ/mol, or 4% of ωB97M-V's.", "its_parts_kJ_per_mol": {"ωB97M-V electronic energy": 120.3, "spin–orbit shift": 0.0, "PBE0-D3(BJ) zero-point energy": -9.3, "heating to 298 K": 0.3}, "PBE0-D3(BJ)_entropy_at_298_K_J_per_mol_K": 166, "ωB97M-V_Gibbs_energy_at_1_bar_kJ_per_mol": {"298 K": 62, "500 K": 27, "700 K": -7}, "D3(BJ)_dispersion's_part_of_PBE0's_value_kJ_per_mol": 15.6}, "the_broken_bond_in_PBE0-D3(BJ)": {"ligand": "NHMe2", "distances_Å": {"Ge–N": 2.164}, "bond_order": 0.51, "relaxed_force_constant_N_per_m": 90, "ligand's_intrinsic_charge_e": 0.3, "ligand's_Bader_charge_e": 0.15, "electronic_energy_to_part_the_unrelaxed_fragments_kJ_per_mol": 132, "their_relaxation_afterwards_kJ_per_mol": {"the rest": -7, "the ligand": -3}}, "ceilings_on_the_rate": {"method": "A rough ceiling, as no path was searched: the equilibrium constant, times the rate at which the two products would rejoin if every collision of hard spheres 5 Å across did so, and at most kT/h. A barrier to rejoining, a change of spin or the need to line up makes the real rate lower, perhaps by powers of ten. It's the forward rate alone, in the high-pressure limit, so a small molecule at a reactor's pressure can be far slower, and a surface far faster. The rates aren't checked against measurements, and an error of 10 kJ/mol changes one 8-fold at 300 °C. The methods share their entropies, whose error can be tenfold too, and isn't in the spread.", "200 °C": {"log10_of_the_rate_per_s": {"ωB97M-V": 6.3, "PBE0-D3(BJ)": 6.1, "r²SCAN-D4": 5.9, "ωB97M(2)": 5.9, "CCSD(T)": 6.0}, "spread_across_methods_in_powers_of_ten": 0.4, "in_ωB97M-V": {"set_by": "the products' parting", "ΔH_kJ_per_mol": 109, "log10_of_the_prefactor_of_exp(−ΔH/RT)_per_s": 18.3}}, "300 °C": {"log10_of_the_rate_per_s": {"ωB97M-V": 8.4, "PBE0-D3(BJ)": 8.2, "r²SCAN-D4": 8.1, "ωB97M(2)": 8.1, "CCSD(T)": 8.2}, "spread_across_methods_in_powers_of_ten": 0.4, "in_ωB97M-V": {"set_by": "the products' parting", "ΔH_kJ_per_mol": 107, "log10_of_the_prefactor_of_exp(−ΔH/RT)_per_s": 18.2}}, "400 °C": {"log10_of_the_rate_per_s": {"ωB97M-V": 9.9, "PBE0-D3(BJ)": 9.7, "r²SCAN-D4": 9.6, "ωB97M(2)": 9.6, "CCSD(T)": 9.7}, "spread_across_methods_in_powers_of_ten": 0.3, "in_ωB97M-V": {"set_by": "the products' parting", "ΔH_kJ_per_mol": 106, "log10_of_the_prefactor_of_exp(−ΔH/RT)_per_s": 18.1}}}, "species": [{"species": "GeCl2(NHMe2)", "name": "dichloro(dimethylamine)germanium", "formula": "C2H7Cl2GeN", "spin": "singlet", "starts_relaxed": {"by the learned potential": 40, "by DFT, until clearly higher": 2}, "in_PBE0-D3(BJ)": {"bonds_to_the_centre": [{"ligand": "Cl", "count": 2, "distances_Å": {"Ge–Cl": 2.251}, "bond_order": 0.85, "relaxed_force_constant_N_per_m": 156, "ligand's_intrinsic_charge_e": -0.41}, {"ligand": "NHMe2", "count": 1, "distances_Å": {"Ge–N": 2.164}, "bond_order": 0.51, "relaxed_force_constant_N_per_m": 90, "ligand's_intrinsic_charge_e": 0.3}], "angles_degrees": {"Cl–Ge–Cl": [98], "Cl–Ge–N": [89]}, "centre's_charge_e": {"intrinsic": 0.51, "Bader": 1.11}, "dipole_moment_D": 6.01, "highest_filled_level_eV": -7.01, "orbital_gap_eV": 6.24, "zero_point_energy_kJ_per_mol": 258.0, "entropy_at_298_K_J_per_mol_K": 401, "strongest_harmonic_infrared_bands_[cm⁻¹,km/mol]": [[334, 92], [347, 46], [932, 62], [1009, 45], [3050, 64]], "atoms_Å": "Ge 0.000 0.000 0.000; Cl 0.166 2.117 0.746; Cl -0.562 -0.984 1.945; C 2.962 0.509 -0.340; N 2.082 -0.290 0.514; C 2.442 -1.708 0.519; H 4.009 0.386 -0.049; H 2.845 0.180 -1.373; H 2.680 1.557 -0.265; H 2.101 0.074 1.463; H 3.485 -1.847 0.816; H 1.789 -2.241 1.207; H 2.308 -2.111 -0.486"}}, {"species": "GeCl2", "name": "germanium dichloride", "formula": "Cl2Ge", "spin": "singlet", "spins_tried": ["singlet", "triplet"], "starts_relaxed": {"by the learned potential": 14, "by DFT, until clearly higher": 7}, "in_PBE0-D3(BJ)": {"bonds_to_the_centre": [{"ligand": "Cl", "count": 2, "distances_Å": {"Ge–Cl": 2.182}, "bond_order": 1.04, "relaxed_force_constant_N_per_m": 213, "ligand's_intrinsic_charge_e": -0.31}], "angles_degrees": {"Cl–Ge–Cl": [100]}, "centre's_charge_e": {"intrinsic": 0.61, "Bader": 1.14}, "dipole_moment_D": 2.1, "highest_filled_level_eV": -8.22, "orbital_gap_eV": 5.13, "zero_point_energy_kJ_per_mol": 5.6, "entropy_at_298_K_J_per_mol_K": 296, "strongest_harmonic_infrared_bands_[cm⁻¹,km/mol]": [[155, 2], [380, 124], [403, 49]], "atoms_Å": "Ge 0.000 0.000 0.000; Cl 1.237 0.302 -1.771; Cl 1.312 -1.291 1.171"}}, {"species": "HNMe2", "name": "dimethylamine", "formula": "C2H7N", "smiles": "CNC", "spin": "singlet"}], "run_times": ["search over shapes, conformers and spins, with the learned potential OrbMol-v2, 3 runs (3 to 13 atoms): 15 to 54 s each on 4 vCPUs (AMD EPYC).", "PBE0-D3(BJ) relaxations and vibrations, in the DFT code (13 atoms): 148 s on 8 vCPUs (AMD EPYC).", "single points in four functionals, with PBE0's charges and bond orders, in the DFT code (13 atoms): 76 s on 8 vCPUs (AMD EPYC).", "PBE0-D3(BJ) relaxations and vibrations, in the DFT code, 2 runs (3 to 10 atoms): 17 to 89 s each on 4 vCPUs (AMD EPYC).", "single points in four functionals, with PBE0's charges and bond orders, in the DFT code, 2 runs (3 to 10 atoms): 13 to 28 s each on 4 vCPUs (AMD EPYC).", "CCSD(T) in a triple-zeta basis, and MP2 in a quadruple-zeta one, in the DFT code (13 atoms): 124 s on 16 vCPUs (AMD EPYC).", "CCSD(T) in a triple-zeta basis, and MP2 in a quadruple-zeta one, in the DFT code (3 atoms): 6 s on 4 vCPUs (AMD EPYC).", "CCSD(T) in a triple-zeta basis, and MP2 in a quadruple-zeta one, in the DFT code (10 atoms): 11 s on 8 vCPUs (AMD EPYC).", "PBE0-D3(BJ) single points of the two unrelaxed fragments, in the DFT code (3 atoms): 8 s on 4 vCPUs (AMD EPYC)."]}